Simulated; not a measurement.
{"material": "amorphous SiO₂/largely crystalline HfO₂ with an oxide layer of 75% Li and 25% Th", "family": "dipole layers between amorphous silica and largely crystalline hafnia", "design": {"dopant": "Th", "codopant": "Li", "share": 75}, "added_cations_1e14_per_cm2": {"Li": 5.44, "Th": 1.81}, "method": "Learned potentials made this structure. NEP89 quenched the two films, and PET-MAD relaxed them, and then, with every mass set to 25 u, melted the middle of the stack at 5000 K, held it at 3200 K for 4.5 ps, cooled it to 1400 K in 9 ps and then to 100 K, and relaxed it. r²SCAN at 500 eV (PAW, Γ point, dipole correction) then relaxed it for up to 12 steps, towards 0.12 eV/Å. Atoms tagged 0 stayed where the potentials put them, and those tagged 2 moved as one body. The undoped stacks' and crystalline oxides' values were calculated beforehand in the DFT code, with the same PAW files. A threshold shift is the vacuum step of a blank, which is the same stack with a layer of HfO₂, less this stack's.", "check_against_measurements": "This method missed its check: for six elements, differences between mean shifts were 0.32 V off, where 0.25 was allowed and predicting no change gives 0.44. That supports a large change's direction, and not its size. The other quantities are unchecked. No measured shift was compared for Li. No measured shift was compared for Th.", "limits": "There is no silicon channel, gate metal or fixed charge, and the layer was put at the interface by hand. The potentials have no explicit long-range electrostatics. PET-MAD's energies favour large dipoles more than r²SCAN's do, so it probably exaggerates differences between layers. The slab's free faces can set its gap. The melt's height is fixed by an assumed volume for each oxide, which the added thickness mostly repeats.", "note": "This is one small glass. Its step scatters from glass to glass by 0.6 to 1.2 V, depending on the layer, so only the mean of many is a prediction. A state's shares are as the DFT code divides it among the atoms, and another division would give other shares.", "zero_of_the_shifts": "The blank only adds HfO₂ to HfO₂, which should shift nothing, yet its vacuum step lies 0.26 ± 0.05 V from that of the stack with no layer, for an unknown cause. So the zero of these shifts is unsure by about that much, and those from the blank were mostly more negative than the measured ones.", "threshold_shift_of_all_cells_V": {"mean": -0.895, "standard_error": 0.072, "cells": 128, "mean_from_the_stack_with_no_layer": -0.631}, "r2SCAN": {"vacuum_step_hafnia_less_silica_eV": -0.564, "slab_gap_eV": 4.3, "highest_filled_state_shares": {"O": 0.95, "Si": 0.0, "Hf": 0.04, "Th": 0.0, "Li": 0.0}, "lowest_empty_state_shares": {"O": 0.58, "Si": 0.17, "Hf": 0.04, "Th": 0.15, "Li": 0.05}, "threshold_shift_V": -1.044, "largest_force_left_eV_per_angstrom": 0.101, "dopants": {"Li": {"effective_coordination_number": 3.11, "oxygen_bond_angstrom": 2.006, "share_of_its_oxygens_on_Si": 0.44, "share_of_its_oxygens_on_Hf": 0.69}, "Th": {"effective_coordination_number": 5.19, "oxygen_bond_angstrom": 2.308, "share_of_its_oxygens_on_Si": 0.42, "share_of_its_oxygens_on_Hf": 0.67}}, "Si_O_Si_bridges": 44, "oxygens_on_one_Si": 8, "O_O_bonds": 0}, "structure_from_the_learned_potentials": {"cell_angstrom": [10.5, 10.5, 28.0], "elements": "O O O Si O Si O Si O O O Si Si O Si O Si O O Si O O O Si Si O O O Si Si O Si O Si O Si O Si O Si O O Si O Si O O O O Si O O O O O O O O O O Si O Si O Si O O O O O Si O Hf Hf O Hf O O O O O O Hf O Hf Hf O Hf O Hf O O O O O Hf Hf Hf O O Hf O Hf O O O O Hf Hf O O O Hf O O O Hf O O Hf O O O Hf O O O O O O Hf O Hf O O O Hf O O Hf O O Hf O Th Th O O O Li O O Li Li Li Li O O Li", "tags": "111010011010001111101001000000111001010101100100101101010011110010001110222112122122121111221112111212121121212122121122212221212111212212121221111111111111111", "positions_angstrom": [[2.66, 5.697, 10.084], [4.17, 9.923, 16.762], [4.442, 0.454, 9.981], [3.048, 6.274, 8.59], [6.321, 6.19, 10.198], [3.704, 4.766, 6.125], [3.866, 1.414, 7.635], [4.385, 0.312, 11.597], [8.904, 7.052, 10.742], [5.513, 8.206, 5.51], [6.34, 7.564, 12.336], [8.765, 9.824, 6.443], [5.03, 0.634, 8.452], [2.208, 0.648, 5.686], [2.018, 8.884, 11.501], [4.57, 1.618, 12.528], [5.732, 7.314, 9.16], [8.245, 9.302, 11.775], [8.784, 1.794, 9.866], [8.962, 6.721, 6.634], [2.891, 7.578, 11.846], [8.94, 5.704, 7.914], [10.147, 10.12, 5.598], [2.779, 5.942, 11.682], [7.987, 1.631, 8.429], [7.657, 6.452, 5.663], [0.04, 3.918, 9.071], [5.44, 9.821, 7.56], [5.764, 9.775, 5.954], [8.961, 4.293, 8.71], [2.977, 10.081, 12.19], [5.767, 1.875, 13.681], [0.783, 1.239, 9.605], [3.611, 1.467, 6.035], [2.461, 5.691, 5.522], [6.033, 7.473, 13.948], [8.666, 0.412, 7.632], [7.77, 5.792, 10.981], [1.766, 6.825, 7.769], [0.762, 10.153, 9.226], [6.324, 6.992, 7.707], [8.112, 4.481, 10.037], [4.691, 4.845, 13.811], [6.371, 1.542, 8.502], [6.106, 6.777, 6.102], [0.431, 8.642, 11.957], [8.414, 3.063, 7.78], [5.112, 5.533, 5.699], [1.971, 9.366, 9.981], [1.471, 6.856, 6.16], [5.704, 9.986, 12.05], [9.905, 9.38, 9.714], [4.819, 0.511, 5.358], [3.454, 4.894, 14.862], [8.879, 8.308, 7.039], [6.322, 8.672, 9.885], [3.632, 4.993, 7.745], [3.628, 3.132, 5.712], [1.524, 5.539, 12.634], [10.36, 2.858, 11.668], [9.523, 8.532, 11.04], [7.292, 1.673, 13.23], [1.202, 9.896, 6.105], [1.726, 8.403, 5.625], [6.681, 8.864, 11.455], [1.096, 9.805, 7.709], [4.09, 7.516, 8.788], [7.354, 10.024, 5.626], [8.078, 5.147, 12.397], [4.108, 5.224, 12.326], [10.314, 2.488, 10.111], [10.402, 6.494, 5.892], [4.062, 9.561, 22.208], [9.319, 9.556, 22.22], [5.209, 0.808, 22.642], [3.026, 9.623, 18.499], [1.61, 4.3, 18.96], [0.283, 2.556, 20.823], [1.857, 0.938, 15.027], [5.535, 6.06, 20.823], [5.205, 4.311, 22.637], [4.156, 4.578, 18.405], [4.058, 6.057, 22.207], [8.065, 2.556, 20.637], [5.567, 0.882, 17.276], [1.4, 0.808, 21.105], [6.841, 4.231, 19.004], [0.333, 7.849, 17.175], [0.404, 4.45, 15.118], [8.223, 6.153, 18.491], [0.286, 9.558, 20.825], [8.06, 6.06, 20.636], [1.713, 0.853, 18.913], [9.581, 6.166, 16.823], [4.369, 2.569, 16.917], [1.395, 7.807, 21.101], [5.791, 4.178, 17.34], [2.955, 2.533, 18.515], [6.96, 7.841, 18.963], [2.769, 0.813, 22.58], [0.341, 0.924, 16.69], [10.462, 7.802, 22.635], [2.919, 6.158, 18.564], [5.205, 7.808, 22.638], [9.448, 7.852, 18.691], [6.926, 0.813, 18.975], [8.023, 0.808, 22.598], [1.672, 5.81, 14.715], [4.06, 2.557, 22.21], [4.041, 7.749, 18.285], [2.808, 6.054, 20.618], [9.537, 9.354, 16.599], [1.396, 4.306, 21.103], [2.814, 9.569, 20.62], [5.627, 0.848, 14.959], [5.54, 9.561, 20.828], [8.372, 2.471, 18.505], [5.844, 5.887, 14.261], [2.765, 4.309, 22.576], [9.317, 2.554, 22.22], [0.28, 6.055, 20.82], [9.33, 4.372, 18.692], [8.02, 7.809, 22.593], [6.65, 4.309, 21.119], [10.462, 4.305, 22.637], [6.95, 2.526, 17.011], [2.812, 2.556, 20.619], [1.603, 9.583, 16.993], [2.766, 7.81, 22.57], [9.481, 0.71, 18.437], [8.268, 9.553, 18.452], [9.67, 2.641, 16.915], [9.314, 6.054, 22.219], [9.744, 0.887, 14.946], [8.019, 4.307, 22.593], [8.069, 9.566, 20.637], [0.279, 4.31, 17.23], [10.466, 0.805, 22.64], [1.565, 7.824, 18.926], [6.654, 0.809, 21.122], [7.011, 9.928, 16.842], [5.539, 2.558, 20.829], [6.65, 7.809, 21.12], [1.347, 7.779, 15.038], [2.937, 9.551, 14.949], [7.937, 10.267, 14.804], [6.8, 5.885, 16.966], [1.717, 6.009, 16.912], [7.382, 8.006, 14.67], [8.189, 3.063, 12.12], [5.388, 3.413, 14.072], [1.649, 2.651, 16.978], [5.748, 7.735, 17.553], [2.918, 2.574, 15.566], [0.334, 1.911, 13.722], [8.039, 6.294, 15.492], [4.69, 8.243, 14.366], [4.226, 0.831, 18.817], [10.208, 4.696, 12.277]]}, "structure_after_r2SCAN": {"cell_angstrom": [10.5, 10.5, 28.0], "elements": "O O O Si O Si O Si O O O Si Si O Si O Si O O Si O O O Si Si O O O Si Si O Si O Si O Si O Si O Si O O Si O Si O O O O Si O O O O O O O O O O Si O Si O Si O O O O O Si O Hf Hf O Hf O O O O O O Hf O Hf Hf O Hf O Hf O O O O O Hf Hf Hf O O Hf O Hf O O O O Hf Hf O O O Hf O O O Hf O O Hf O O O Hf O O O O O O Hf O Hf O O O Hf O O Hf O O Hf O Th Th O O O Li O O Li Li Li Li O O Li", "tags": "111010011010001111101001000000111001010101100100101101010011110010001110222112122122121111221112111212121121212122121122212221212111212212121221111111111111111", "positions_angstrom": [[2.537, 5.722, 10.023], [3.835, 10.41, 16.583], [4.37, 0.451, 9.923], [3.048, 6.274, 8.59], [6.344, 6.262, 10.191], [3.704, 4.766, 6.125], [3.866, 1.414, 7.635], [4.306, 0.445, 11.531], [8.886, 7.138, 10.698], [5.513, 8.206, 5.51], [6.029, 7.749, 12.269], [8.765, 9.824, 6.443], [5.03, 0.634, 8.452], [2.208, 0.648, 5.686], [1.949, 8.986, 11.448], [4.386, 1.842, 12.316], [5.727, 7.36, 9.152], [8.151, 9.363, 11.74], [8.774, 1.82, 9.866], [8.962, 6.721, 6.634], [2.817, 7.682, 11.746], [8.94, 5.704, 7.914], [10.147, 10.12, 5.598], [2.606, 6.06, 11.591], [7.987, 1.631, 8.429], [7.657, 6.452, 5.663], [0.04, 3.918, 9.071], [5.44, 9.821, 7.56], [5.764, 9.775, 5.954], [8.961, 4.293, 8.71], [2.904, 10.202, 12.118], [5.502, 2.184, 13.515], [0.765, 1.284, 9.601], [3.611, 1.467, 6.035], [2.461, 5.691, 5.522], [5.692, 7.755, 13.88], [8.666, 0.412, 7.632], [7.787, 5.868, 10.949], [1.766, 6.825, 7.769], [0.718, 10.209, 9.2], [6.324, 6.992, 7.707], [8.131, 4.523, 10.05], [4.421, 5.119, 13.727], [6.371, 1.542, 8.502], [6.106, 6.777, 6.102], [0.362, 8.791, 11.908], [8.414, 3.063, 7.78], [5.112, 5.533, 5.699], [1.931, 9.417, 9.927], [1.471, 6.856, 6.16], [5.682, 10.213, 11.996], [9.84, 9.466, 9.676], [4.819, 0.511, 5.358], [3.16, 5.248, 14.736], [8.879, 8.308, 7.039], [6.275, 8.756, 9.842], [3.632, 4.993, 7.745], [3.628, 3.132, 5.712], [1.318, 5.758, 12.503], [10.325, 2.918, 11.678], [9.452, 8.63, 11.006], [7.033, 2.006, 13.089], [1.202, 9.896, 6.105], [1.726, 8.403, 5.625], [6.569, 8.99, 11.421], [1.096, 9.805, 7.709], [4.09, 7.516, 8.788], [7.354, 10.024, 5.626], [8.017, 5.288, 12.402], [3.932, 5.352, 12.203], [10.301, 2.53, 10.126], [10.402, 6.494, 5.892], [3.659, 10.108, 21.935], [8.916, 10.103, 21.947], [4.806, 1.355, 22.369], [2.638, 10.154, 18.252], [1.218, 4.834, 18.691], [-0.12, 3.103, 20.551], [1.651, 1.44, 14.745], [5.131, 6.607, 20.55], [4.802, 4.858, 22.364], [3.774, 5.096, 18.122], [3.655, 6.605, 21.935], [7.662, 3.103, 20.364], [5.21, 1.39, 17.051], [0.997, 1.355, 20.833], [6.44, 4.744, 18.734], [-0.044, 8.354, 16.937], [0.019, 5.056, 14.848], [7.836, 6.685, 18.239], [-0.118, 10.105, 20.552], [7.657, 6.607, 20.364], [1.305, 1.414, 18.595], [9.228, 6.675, 16.599], [4.022, 3.067, 16.669], [0.992, 8.354, 20.829], [5.426, 4.709, 17.058], [2.602, 3.089, 18.238], [6.57, 8.376, 18.697], [2.366, 1.36, 22.308], [0.056, 1.51, 16.489], [10.059, 8.35, 22.362], [2.568, 6.692, 18.313], [4.801, 8.356, 22.366], [9.087, 8.362, 18.477], [6.554, 1.356, 18.717], [7.62, 1.356, 22.326], [1.416, 6.298, 14.535], [3.656, 3.105, 21.937], [3.665, 8.278, 18.023], [2.405, 6.602, 20.346], [9.105, 9.741, 16.339], [0.993, 4.853, 20.83], [2.411, 10.116, 20.348], [5.286, 1.171, 14.766], [5.137, 10.108, 20.556], [7.991, 3.001, 18.23], [5.571, 6.151, 14.198], [2.362, 4.856, 22.304], [8.914, 3.101, 21.947], [-0.123, 6.602, 20.547], [8.938, 4.896, 18.436], [7.616, 8.356, 22.321], [6.247, 4.856, 20.846], [10.059, 4.852, 22.365], [6.592, 3.054, 16.736], [2.409, 3.103, 20.346], [1.222, 10.095, 16.731], [2.363, 8.357, 22.298], [9.095, 1.218, 18.104], [7.892, 10.046, 18.211], [9.324, 3.181, 16.66], [8.911, 6.601, 21.946], [9.502, 1.293, 14.748], [7.616, 4.854, 22.32], [7.666, 10.113, 20.365], [-0.106, 4.855, 16.985], [10.063, 1.352, 22.368], [1.191, 8.352, 18.669], [6.251, 1.356, 20.85], [6.626, 10.391, 16.636], [5.136, 3.105, 20.557], [6.246, 8.356, 20.847], [1.039, 8.263, 14.77], [2.643, 10.009, 14.775], [7.684, 10.62, 14.641], [6.453, 6.402, 16.729], [1.376, 6.526, 16.664], [7.036, 8.36, 14.54], [8.043, 3.271, 12.05], [5.078, 3.68, 13.962], [1.313, 3.214, 16.672], [5.382, 8.355, 17.228], [2.611, 3.088, 15.284], [0.241, 1.999, 13.443], [7.774, 6.662, 15.25], [4.325, 8.479, 14.291], [3.831, 1.374, 18.583], [10.079, 4.75, 12.634]]}, "run_times": ["melt and quench of 2 cells with the learned potential PET-MAD, 64 runs (159 atoms): 2,558 to 6,768 s each on 4 vCPUs (AMD EPYC, Intel Xeon).", "r²SCAN relaxation, 128 runs (159 atoms): 116 to 1,027 s each on 16 vCPUs (AMD EPYC, Intel Xeon).", "HSE06 single point, 4 runs (159 atoms): 545 to 753 s each on 16 vCPUs (Intel Xeon)."]}